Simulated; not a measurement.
{"material": "amorphous Zr₀.₉Sr₀.₁O₁.₉ on monolayer MoTe₂", "family": "amorphous insulators on monolayer channels", "design": {"channel": "MoTe2", "host": "Zr", "guest": "Sr", "share": 0.1, "nitrogen": 0}, "what": "one periodic stack of amorphous Zr₀.₉Sr₀.₁O₁.₉ and monolayer MoTe₂, with two interfaces", "formula": "Mo12Sr5Zr42H8O93Te24", "method": "A stack is periodic, with one perfect trigonal prismatic sheet of 12 formula units between the two faces of a film of the insulator. The film was melted and quenched alone by the learned potential PET-MAD, with every mass set to 25 u, and four hydrogens on each face, which extra anions balance (two H₂O in an oxide). Restraints kept it within 21 Å, the anions apart, and each hydrogen on an anion near its face. That potential, with D3's dispersion, laid the sheet on the film and set the stack's height. Then r²SCAN+rVV10 relaxed its atoms for up to about eight steps at Γ, and r²SCAN at one other k-point lined up the sheet and the film's middle by the potentials at their atoms. The insulator's edges are medians over 6 cells of the glass alone, which PET-MAD quenched and r²SCAN relaxed. They are from PBE0 with 1/ε∞ of exact exchange, in one snapshot of PET-MAD's zero-point and 300 K vibrations. The sheet is cut from the 2H crystal, as r²SCAN+rVV10 relaxes that. Its edges are the free sheet's in HSE06, each moved as spin–orbit coupling moves r²SCAN's. The code is our DFT code, but for the crystal, the spin–orbit shifts and the glass's ε∞, which are VASP's.", "check_against_measurements": {"summary": "This method failed its check, against 20 barriers for holes by photoemission on MoS₂ and WS₂ of one or more layers. A change of insulator was 1.31 eV off (root mean square), where 0.5 was allowed and predicting no change gives 1.28. The values were 1.0 eV off, and the worst, one each of TiO₂ and ZnO, 2.5 eV. Three changes of channel on silica were 0.95 eV off, against 0.57. Six conduction edges by internal photoemission were from 0.4 eV too low to 1.4 eV too high. These figures are from before hydrogen was tethered to the anions in the melt. The channel's gap, which the barrier for electrons subtracts, is unchecked, as are the density, the permittivity and the bonds.", "properties": {}}, "caveats": ["The barriers rest on the dipoles of the film's faces, which the potential and the assumed amount of hydrogen set, and the standard errors leave that out. The potential feels no long-range field, and nothing keeps a film unpolarised. So a stack's barriers are for the film's middle, between faces whose own can differ by 2 eV. An insulator that is grown on a sheet may meet it quite differently, and its screening of the sheet's gap isn't included.", "A stack has a gap if r²SCAN gives it over 0.3 eV at its one k-point. The others are averaged in, and the mean is unsound if they are the majority.", "By our own rule, a cell is partly crystallised if its cations' strongest Bragg peak is over half a perfect crystal's. Glassy ones have 0.15 to 0.4 of it, and some lie between.", "The hybrid's gaps of these glasses can miss those of real films by about 2 eV either way. Silica's is 9.9 eV against a measured 8.9 (Afanas'ev and Stesmans, 2000).", "The quick quench leaves defects in some films, such as molecules of water, or silicon with under four anions."], "this_stack": {"electron_barrier_ev": 1.134, "hole_barrier_ev": 3.066, "r2scan_gap_at_one_k_point_ev": 1.533}, "mean_of_all_stacks": {"electron_barrier_ev": 1.732, "hole_barrier_ev": 2.469, "percent_with_a_gap": 100.0}, "partly_crystallised": false, "strongest_bragg_peak_of_the_cations": 0.299, "closest_pair_across_without_hydrogen": {"atoms": "Te–O", "angstrom": 3.32}, "hydrogens_on_no_anion": 0, "oxygens_with_two_or_more_hydrogens": 0, "quench_ps": 15.0, "structure_from_learned_potential": {"lattice_angstrom": [[12.271, 0.0, 0.0], [-6.135, 10.627, 0.0], [0.0, 0.0, 26.625]], "sites_fractional": [["Mo", 0.168, 0.666, 0.0591], ["Te", 0.8356, 0.3313, 0.9931], ["Te", 0.8355, 0.3326, 0.1275], ["Mo", 0.3357, 0.0004, 0.0588], ["Te", 0.0003, 0.6643, 0.9916], ["Te", 0.0022, 0.6665, 0.1267], ["Mo", 0.1686, 0.1663, 0.0588], ["Te", 0.8357, 0.8332, 0.9918], ["Te", 0.8353, 0.8323, 0.1263], ["Mo", 0.3356, 0.5006, 0.0587], ["Te", 0.0017, 0.1662, 0.9916], ["Te", 0.003, 0.1655, 0.1271], ["Mo", 0.5022, 0.8333, 0.059], ["Te", 0.167, 0.4983, 0.9916], ["Te", 0.1698, 0.5002, 0.1266], ["Mo", 0.5017, 0.3325, 0.0595], ["Te", 0.1685, 0.9993, 0.9913], ["Te", 0.1685, 0.9994, 0.1259], ["Mo", 0.6684, 0.6656, 0.0592], ["Te", 0.3356, 0.3332, 0.9918], ["Te", 0.3351, 0.3347, 0.1258], ["Mo", 0.8359, 0.0001, 0.0594], ["Te", 0.5024, 0.6667, 0.9913], ["Te", 0.502, 0.6662, 0.1262], ["Mo", 0.6683, 0.1664, 0.06], ["Te", 0.3348, 0.8325, 0.9914], ["Te", 0.3352, 0.8332, 0.1261], ["Mo", 0.8352, 0.4988, 0.06], ["Te", 0.5029, 0.167, 0.9915], ["Te", 0.501, 0.1664, 0.127], ["Mo", 0.0021, 0.8323, 0.0589], ["Te", 0.669, 0.4981, 0.9924], ["Te", 0.6679, 0.4993, 0.1269], ["Mo", 0.0024, 0.332, 0.0601], ["Te", 0.669, 0.0006, 0.9921], ["Te", 0.6686, 0.9992, 0.1267], ["Zr", 0.9541, 0.8649, 0.447], ["O", 0.2987, 0.5143, 0.7387], ["O", 0.8385, 0.0478, 0.4319], ["O", 0.3519, 0.5743, 0.5471], ["O", 0.9608, 0.616, 0.7635], ["Sr", 0.6036, 0.8462, 0.7602], ["O", 0.0915, 0.981, 0.8264], ["Zr", 0.9479, 0.3816, 0.6616], ["Zr", 0.9615, 0.3714, 0.4448], ["O", 0.806, 0.2752, 0.4006], ["O", 0.9249, 0.1387, 0.8375], ["O", 0.3245, 0.2011, 0.879], ["O", 0.6917, 0.7042, 0.6042], ["O", 0.4199, 0.4981, 0.6539], ["Zr", 0.4199, 0.4656, 0.4944], ["Zr", 0.4786, 0.3541, 0.3967], ["O", 0.5264, 0.3842, 0.4762], ["O", 0.8696, 0.8626, 0.5146], ["O", 0.833, 0.3579, 0.7786], ["O", 0.9051, 0.3369, 0.5847], ["Zr", 0.275, 0.4447, 0.387], ["O", 0.6736, 0.6281, 0.8855], ["Zr", 0.5063, 0.94, 0.502], ["O", 0.839, 0.4699, 0.6792], ["O", 0.4563, 0.2721, 0.6351], ["O", 0.4732, 0.9437, 0.7498], ["O", 0.5374, 0.0199, 0.5845], ["O", 0.5853, 0.8365, 0.3788], ["O", 0.1028, 0.5608, 0.4311], ["O", 0.6184, 0.2576, 0.5712], ["O", 0.7408, 0.0957, 0.7643], ["Zr", 0.0839, 0.0432, 0.5972], ["Zr", 0.4244, 0.8568, 0.6254], ["Zr", 0.9645, 0.5218, 0.549], ["Zr", 0.9869, 0.1343, 0.3718], ["Zr", 0.5998, 0.725, 0.4323], ["Zr", 0.0251, 0.6594, 0.689], ["O", 0.0944, 0.4627, 0.5212], ["O", 0.3335, 0.5607, 0.4506], ["O", 0.3157, 0.8035, 0.4662], ["O", 0.7868, 0.4199, 0.8897], ["Zr", 0.1377, 0.7411, 0.4306], ["O", 0.4513, 0.0766, 0.6748], ["Zr", 0.4317, 0.1159, 0.594], ["Zr", 0.693, 0.2931, 0.3453], ["O", 0.8996, 0.9196, 0.6217], ["O", 0.5846, 0.4348, 0.7073], ["O", 0.1376, 0.8961, 0.4737], ["Zr", 0.4182, 0.0579, 0.3713], ["Zr", 0.4996, 0.6318, 0.5915], ["O", 0.3504, 0.3557, 0.3428], ["Zr", 0.1006, 0.187, 0.7065], ["O", 0.1069, 0.1498, 0.3188], ["O", 0.9641, 0.7128, 0.4216], ["O", 0.3135, 0.5845, 0.3425], ["O", 0.9474, 0.2377, 0.4965], ["O", 0.8905, 0.7975, 0.7753], ["Zr", 0.2567, 0.6263, 0.5013], ["O", 0.2514, 0.7533, 0.684], ["O", 0.997, 0.681, 0.8603], ["O", 0.7525, 0.8571, 0.8273], ["O", 0.826, 0.0803, 0.3385], ["Zr", 0.3284, 0.327, 0.6129], ["O", 0.0076, 0.4054, 0.8379], ["Zr", 0.4402, 0.2304, 0.7115], ["O", 0.5984, 0.243, 0.7435], ["Zr", 0.7238, 0.1739, 0.5855], ["Zr", 0.4354, 0.4733, 0.7329], ["Zr", 0.9079, 0.2424, 0.7845], ["O", 0.6686, 0.4015, 0.3956], ["Zr", 0.9271, 0.8669, 0.699], ["O", 0.7727, 0.7623, 0.4222], ["O", 0.7566, 0.2176, 0.6621], ["O", 0.5736, 0.6401, 0.5028], ["O", 0.5292, 0.0252, 0.4337], ["Sr", 0.7487, 0.5601, 0.4601], ["O", 0.603, 0.9457, 0.67], ["O", 0.2451, 0.3331, 0.5402], ["O", 0.5141, 0.541, 0.4079], ["O", 0.4066, 0.6905, 0.6457], ["O", 0.7429, 0.8284, 0.6975], ["Zr", 0.2417, 0.5655, 0.6792], ["O", 0.0956, 0.031, 0.675], ["O", 0.2954, 0.2818, 0.6932], ["O", 0.9876, 0.2699, 0.7134], ["O", 0.1063, 0.6806, 0.516], ["O", 0.4086, 0.3226, 0.7773], ["Zr", 0.8285, 0.0395, 0.5064], ["O", 0.3863, 0.0355, 0.5203], ["O", 0.4969, 0.2446, 0.3352], ["Zr", 0.0736, 0.3001, 0.5581], ["O", 0.0781, 0.322, 0.3951], ["O", 0.2719, 0.1381, 0.5776], ["O", 0.2785, 0.0351, 0.3239], ["Zr", 0.6818, 0.0171, 0.3881], ["O", 0.0676, 0.8731, 0.5733], ["O", 0.1431, 0.2116, 0.7812], ["O", 0.3481, 0.7914, 0.554], ["O", 0.0257, 0.5787, 0.6191], ["O", 0.8566, 0.4251, 0.4868], ["O", 0.5943, 0.0991, 0.3436], ["Zr", 0.7171, 0.6758, 0.8142], ["O", 0.7438, 0.5237, 0.8052], ["O", 0.5645, 0.6249, 0.7727], ["Zr", 0.9078, 0.5063, 0.8348], ["O", 0.1312, 0.428, 0.6299], ["Zr", 0.2221, 0.8678, 0.5391], ["Zr", 0.3016, 0.9099, 0.7319], ["O", 0.627, 0.883, 0.48], ["O", 0.019, 0.1048, 0.5391], ["Zr", 0.2588, 0.161, 0.8097], ["Zr", 0.0571, 0.7959, 0.8019], ["O", 0.2972, 0.9277, 0.61], ["Zr", 0.7345, 0.4296, 0.742], ["O", 0.0708, 0.5213, 0.7086], ["O", 0.12, 0.2212, 0.624], ["Zr", 0.6206, 0.0972, 0.7146], ["Sr", 0.236, 0.1359, 0.4793], ["O", 0.3101, 0.3337, 0.438], ["Zr", 0.9305, 0.9915, 0.8118], ["O", 0.7931, 0.3812, 0.287], ["O", 0.8371, 0.5909, 0.5522], ["Zr", 0.717, 0.8932, 0.6307], ["O", 0.9028, 0.7155, 0.6554], ["Sr", 0.661, 0.4611, 0.616], ["O", 0.2339, 0.8354, 0.7967], ["Zr", 0.2802, 0.1892, 0.3039], ["O", 0.3089, 0.0796, 0.754], ["O", 0.5678, 0.8239, 0.5836], ["O", 0.941, 0.0294, 0.739], ["O", 0.4792, 0.4525, 0.5694], ["O", 0.698, 0.1084, 0.5111], ["Sr", 0.6204, 0.246, 0.475], ["O", 0.0448, 0.0317, 0.4163], ["O", 0.3055, 0.2094, 0.2307], ["Zr", 0.8704, 0.7595, 0.5781], ["O", 0.2548, 0.8538, 0.3734], ["O", 0.8007, 0.0561, 0.5873], ["O", 0.0934, 0.8375, 0.7206], ["O", 0.4051, 0.1653, 0.4228], ["H", 0.2164, 0.8761, 0.346], ["H", 0.3761, 0.671, 0.3364], ["H", 0.8344, 0.3763, 0.2573], ["H", 0.3016, 0.1456, 0.2086], ["H", 0.6658, 0.6836, 0.9088], ["H", 0.3973, 0.2767, 0.8903], ["H", 0.7192, 0.4374, 0.8944], ["H", 0.0654, 0.4059, 0.8625]]}, "structure_after_r2scan": {"lattice_angstrom": [[12.271, 0.0, 0.0], [-6.135, 10.627, 0.0], [0.0, 0.0, 26.625]], "sites_fractional": [["Mo", 0.2358, 0.709, 0.0584], ["Te", 0.9054, 0.3757, 0.991], ["Te", 0.9028, 0.3748, 0.126], ["Mo", 0.4031, 0.0419, 0.0576], ["Te", 0.0696, 0.7077, 0.9903], ["Te", 0.0695, 0.7087, 0.1261], ["Mo", 0.2356, 0.2082, 0.0578], ["Te", 0.9023, 0.8754, 0.9904], ["Te", 0.903, 0.8758, 0.1256], ["Mo", 0.4025, 0.5432, 0.0583], ["Te", 0.0697, 0.2089, 0.9903], ["Te", 0.0704, 0.2075, 0.1263], ["Mo", 0.5699, 0.8773, 0.0585], ["Te", 0.2349, 0.5416, 0.991], ["Te", 0.2364, 0.5425, 0.1261], ["Mo", 0.5709, 0.3764, 0.0579], ["Te", 0.2348, 0.0403, 0.9903], ["Te", 0.2355, 0.0402, 0.1243], ["Mo", 0.7364, 0.7091, 0.0584], ["Te", 0.4034, 0.3766, 0.9913], ["Te", 0.4034, 0.3765, 0.1252], ["Mo", 0.9034, 0.0429, 0.0581], ["Te", 0.5693, 0.7107, 0.992], ["Te", 0.5695, 0.7096, 0.1259], ["Mo", 0.7363, 0.2091, 0.058], ["Te", 0.4025, 0.8751, 0.9905], ["Te", 0.4027, 0.8762, 0.1259], ["Mo", 0.9043, 0.5423, 0.0585], ["Te", 0.5697, 0.2091, 0.9903], ["Te", 0.569, 0.209, 0.1254], ["Mo", 0.0681, 0.8732, 0.0578], ["Te", 0.739, 0.5437, 0.9909], ["Te", 0.7367, 0.5422, 0.1259], ["Mo", 0.0702, 0.3741, 0.0589], ["Te", 0.7365, 0.043, 0.9904], ["Te", 0.7371, 0.0433, 0.1258], ["Zr", 0.9388, 0.8551, 0.4472], ["O", 0.2843, 0.5044, 0.7384], ["O", 0.8241, 0.0385, 0.4326], ["O", 0.3357, 0.5645, 0.5469], ["O", 0.9403, 0.6022, 0.7629], ["Sr", 0.5863, 0.8344, 0.7617], ["O", 0.0749, 0.969, 0.8258], ["Zr", 0.9316, 0.3703, 0.6623], ["Zr", 0.9458, 0.3612, 0.4455], ["O", 0.7901, 0.2642, 0.4014], ["O", 0.91, 0.1261, 0.8375], ["O", 0.3037, 0.2082, 0.8793], ["O", 0.6759, 0.6952, 0.6049], ["O", 0.4033, 0.4875, 0.6536], ["Zr", 0.4044, 0.4561, 0.4948], ["Zr", 0.4643, 0.345, 0.3973], ["O", 0.5104, 0.3737, 0.4773], ["O", 0.855, 0.8519, 0.5151], ["O", 0.818, 0.3462, 0.7765], ["O", 0.8886, 0.3282, 0.5852], ["Zr", 0.2572, 0.4325, 0.3873], ["O", 0.6274, 0.5977, 0.8828], ["Zr", 0.4899, 0.9302, 0.5021], ["O", 0.824, 0.4592, 0.6778], ["O", 0.441, 0.2607, 0.6353], ["O", 0.4577, 0.9351, 0.7522], ["O", 0.5221, 0.0103, 0.5853], ["O", 0.574, 0.8286, 0.3786], ["O", 0.0872, 0.5509, 0.4312], ["O", 0.6026, 0.2478, 0.5713], ["O", 0.7256, 0.0836, 0.764], ["Zr", 0.0681, 0.0328, 0.5976], ["Zr", 0.4077, 0.8471, 0.6259], ["Zr", 0.9501, 0.5127, 0.5494], ["Zr", 0.9722, 0.1244, 0.3716], ["Zr", 0.5841, 0.7155, 0.4324], ["Zr", 0.0094, 0.6493, 0.689], ["O", 0.0789, 0.4531, 0.5212], ["O", 0.3194, 0.5518, 0.4501], ["O", 0.3006, 0.7942, 0.4658], ["O", 0.7605, 0.3913, 0.8865], ["Zr", 0.1222, 0.7311, 0.4304], ["O", 0.4332, 0.063, 0.6754], ["Zr", 0.4157, 0.1048, 0.5945], ["Zr", 0.6792, 0.2856, 0.3455], ["O", 0.8846, 0.9099, 0.6223], ["O", 0.5695, 0.424, 0.7066], ["O", 0.1224, 0.8866, 0.4739], ["Zr", 0.4035, 0.049, 0.3709], ["Zr", 0.4836, 0.6225, 0.5912], ["O", 0.3369, 0.3471, 0.3438], ["Zr", 0.0859, 0.1771, 0.7067], ["O", 0.0936, 0.1436, 0.3188], ["O", 0.9487, 0.7027, 0.4222], ["O", 0.2931, 0.57, 0.3416], ["O", 0.9311, 0.2281, 0.4976], ["O", 0.8723, 0.7851, 0.7756], ["Zr", 0.2418, 0.6168, 0.5009], ["O", 0.2388, 0.7452, 0.6851], ["O", 0.9677, 0.6657, 0.8602], ["O", 0.7337, 0.8405, 0.8287], ["O", 0.811, 0.071, 0.3389], ["Zr", 0.3134, 0.3162, 0.6128], ["O", 0.9871, 0.3897, 0.8393], ["Zr", 0.4242, 0.2184, 0.7119], ["O", 0.5841, 0.2333, 0.7424], ["Zr", 0.7081, 0.1644, 0.5856], ["Zr", 0.42, 0.4618, 0.7324], ["Zr", 0.8923, 0.2299, 0.7849], ["O", 0.6539, 0.3908, 0.3972], ["Zr", 0.9121, 0.8578, 0.7001], ["O", 0.7573, 0.7533, 0.4227], ["O", 0.7405, 0.2044, 0.6623], ["O", 0.5577, 0.6309, 0.5034], ["O", 0.5136, 0.016, 0.4337], ["Sr", 0.7334, 0.5512, 0.4608], ["O", 0.5837, 0.9328, 0.6708], ["O", 0.2297, 0.324, 0.54], ["O", 0.5019, 0.5319, 0.4085], ["O", 0.3887, 0.6793, 0.6445], ["O", 0.729, 0.8228, 0.6982], ["Zr", 0.226, 0.5549, 0.6793], ["O", 0.0804, 0.0205, 0.6753], ["O", 0.2804, 0.2712, 0.6925], ["O", 0.9715, 0.2583, 0.7132], ["O", 0.0912, 0.6708, 0.5156], ["O", 0.3938, 0.3112, 0.7761], ["Zr", 0.8137, 0.0299, 0.5069], ["O", 0.3716, 0.0259, 0.5205], ["O", 0.4837, 0.2368, 0.3361], ["Zr", 0.0586, 0.2906, 0.5588], ["O", 0.0615, 0.3111, 0.3965], ["O", 0.2564, 0.1285, 0.5774], ["O", 0.267, 0.0287, 0.3223], ["Zr", 0.6672, 0.0088, 0.3887], ["O", 0.0521, 0.8634, 0.5736], ["O", 0.1323, 0.2067, 0.7803], ["O", 0.3332, 0.7825, 0.5536], ["O", 0.0136, 0.5725, 0.619], ["O", 0.8409, 0.4153, 0.4874], ["O", 0.5805, 0.0911, 0.3437], ["Zr", 0.6955, 0.6582, 0.8156], ["O", 0.725, 0.508, 0.8052], ["O", 0.5497, 0.6142, 0.7712], ["Zr", 0.8861, 0.4901, 0.8353], ["O", 0.1133, 0.4166, 0.63], ["Zr", 0.2064, 0.8578, 0.539], ["Zr", 0.2853, 0.8988, 0.7344], ["O", 0.6096, 0.8727, 0.4798], ["O", 0.0036, 0.0948, 0.5392], ["Zr", 0.243, 0.1539, 0.8112], ["Zr", 0.037, 0.7825, 0.8027], ["O", 0.2801, 0.9168, 0.6099], ["Zr", 0.7203, 0.4205, 0.741], ["O", 0.0551, 0.5113, 0.7086], ["O", 0.1046, 0.2107, 0.6241], ["Zr", 0.6039, 0.0854, 0.7153], ["Sr", 0.2203, 0.1262, 0.4791], ["O", 0.295, 0.3246, 0.4382], ["Zr", 0.911, 0.9754, 0.8137], ["O", 0.7837, 0.3833, 0.2899], ["O", 0.8226, 0.5819, 0.5526], ["Zr", 0.7012, 0.8838, 0.6313], ["O", 0.8865, 0.7056, 0.6561], ["Sr", 0.6456, 0.4509, 0.6157], ["O", 0.2136, 0.8208, 0.7983], ["Zr", 0.2674, 0.1827, 0.3034], ["O", 0.2955, 0.0695, 0.7559], ["O", 0.5525, 0.815, 0.584], ["O", 0.9284, 0.02, 0.7409], ["O", 0.4638, 0.4431, 0.5697], ["O", 0.6819, 0.0974, 0.5116], ["Sr", 0.6048, 0.2363, 0.4754], ["O", 0.0308, 0.0219, 0.416], ["O", 0.3015, 0.2163, 0.2316], ["Zr", 0.8548, 0.7499, 0.5789], ["O", 0.2393, 0.8463, 0.3733], ["O", 0.786, 0.0467, 0.5879], ["O", 0.0769, 0.8268, 0.7215], ["O", 0.3889, 0.1554, 0.4227], ["H", 0.2002, 0.8644, 0.345], ["H", 0.3582, 0.6517, 0.3311], ["H", 0.8236, 0.389, 0.2583], ["H", 0.3093, 0.1596, 0.2087], ["H", 0.6188, 0.6477, 0.9088], ["H", 0.3537, 0.2865, 0.8971], ["H", 0.6816, 0.3894, 0.8907], ["H", 0.0242, 0.3755, 0.8686]]}, "definitions": "The barrier for holes is the channel's valence edge less the insulator's, and that for electrons is the insulator's conduction edge less the channel's. By our own rule, the glass's valence edge passes over one filled level for every 20 anions, which in oxides usually puts it 0.2 to 0.7 eV under the highest, and with nitrogen can put it further. Its conduction edge passes over up to as many empty levels that are spread over fewer than ten atoms.", "run_times": ["r²SCAN and HSE06 on the channel in our DFT code, 2 runs (3 to 12 atoms): 17 to 235 s each on 16 vCPUs (AMD EPYC, Intel Xeon).", "melt, quench and vibrations of the glass with PET-MAD, 6 runs (99 atoms): 1,407 to 3,397 s each on 4 vCPUs (AMD EPYC).", "r²SCAN relaxation of the glass in our DFT code, 6 runs (99 atoms): 95 to 653 s each on 16 vCPUs (AMD EPYC, Intel Xeon).", "levels of the glass in our DFT code, once with HSE06 and twice with dielectric-dependent PBE0, 6 runs (99 atoms): 239 to 383 s each on 16 vCPUs (AMD EPYC, Intel Xeon).", "melt and quench of the film with PET-MAD, 16 runs (148 atoms): 1,326 to 3,164 s each on 4 vCPUs (AMD EPYC, Intel Xeon).", "relaxation of the sheet on the film with PET-MAD and D3, 16 runs (184 atoms): 489 to 826 s each on 4 vCPUs (AMD EPYC).", "r²SCAN+rVV10 relaxation of the stack in our DFT code, 16 runs (184 atoms): 128 to 544 s each on 16 vCPUs (AMD EPYC, Intel Xeon)."]}